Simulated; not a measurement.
{"formula": "CuInTiSe2S", "space_group": "Cmcm", "property": "electric field gradients and quadrupole couplings", "method": {"name": "r²SCAN", "program": "dft", "known_error": "In our tests on 74 crystals, 83 quadrupole couplings of various elements lay typically 10% from the measured ones, and within 25% four times in five, though small ones can be far off."}, "notes": ["The gradients are for atoms at rest. Vzz is the tensor's principal value of largest size. A coupling is the size of eQVzz/h, for the isotope's tabulated quadrupole moment Q (Stone, IAEA, INDC(NDS)-0833, 2021).", "Spin–orbit coupling is left out, which can move the gradients at and beside In. In our tests it moved some heavy elements' by next to nothing, and Bi's in Bi₂Se₃ by over half.", "The remaining notes are on the crystal's structure and ground state.", "r²SCAN puts Cu's and Ag's filled d levels too high, so such a compound's gap is typically 0.6 to 1.1 eV too narrow, and can close."], "caution": "Some of these results are doubtful; see the notes after them.", "values": {"sites": {"Cu": {"Vzz_1e21_V_per_m2": 1.61, "asymmetry": 0.64, "Vzz_axis": "along c", "isotope": "63Cu", "quadrupole_coupling_size_MHz": 8.57, "highest_NQR_line_MHz": 4.57}, "In": {"Vzz_1e21_V_per_m2": 1.99, "asymmetry": 0.62, "isotope": "115In", "quadrupole_coupling_size_MHz": 37.2, "highest_NQR_line_MHz": 6.0}, "Ti": {"Vzz_1e21_V_per_m2": -1.87, "asymmetry": 0.61, "isotope": "49Ti", "quadrupole_coupling_size_MHz": 11.2, "highest_NQR_line_MHz": 2.31}, "Se": {"Vzz_1e21_V_per_m2": 4.96, "asymmetry": 0.25}, "S": {"Vzz_1e21_V_per_m2": -0.6, "asymmetry": 0.2, "isotope": "33S", "quadrupole_coupling_size_MHz": 1.0, "highest_NQR_line_MHz": 0.504}}}, "structure": {"cell": {"a": 3.675, "b": 14.021, "c": 9.568}, "sites": [["Cu", "4c", 0, 0.4662, 0.25], ["In", "4c", 0, 0.7342, 0.25], ["Ti", "4a", 0, 0, 0], ["Se", "8f", 0, 0.3716, 0.0448], ["S", "4c", 0, 0.0604, 0.25]], "relaxed_in": "r²SCAN", "starting_structure": "a calculated one from the Open Quantum Materials Database"}, "ground_state": {"method": "r²SCAN", "program": "dft", "energy_above_hull_meV_per_atom": 100, "magnetic_order": "none"}, "notes_on_the_results": {"notes": ["By Löwdin's projections, Cu's d orbitals hold 9.70 electrons, and dxy + dx²−y² − (dxz + dyz)/2 − dz² is +0.03, with z along the axis of Vzz. These counts move charge from anions to cations, so they compare only between sites with like neighbours, and to about 0.03 electron. A positive imbalance makes Vzz more positive, but uneven p orbitals, which aren't counted, often outweigh it.", "At In, Ti, Se and S, a coarser mesh of k-points may change the gradient by up to a quarter, or by 0.04 × 10²¹ V/m² where it is small."]}, "run_times": {"this_property": ["r²SCAN single point with electric field gradients, 2 runs (12 atoms): 14 s (432 k-points) and 19 s (864 k-points) on 16 vCPUs (AMD EPYC).", "r²SCAN single point (12 atoms, 432 k-points): 18 s on 16 vCPUs (AMD EPYC).", "Together these used 14 vCPU-minutes."]}}